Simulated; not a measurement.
{"formula": "RbK2UBr6", "space_group": "R3", "property": "relaxed structure and formation energy", "method": {"name": "r²SCAN+U (U = 1 eV on uranium)", "program": "dft", "known_error": "On oxides and halides of Ce and uranium in our tests, it missed measured formation enthalpies by 0.04 eV per atom on average."}, "notes": ["A learned potential took the relaxation's first steps, and DFT finished it. No distortion of lower symmetry was looked for, except any that an order of spins or orbitals brings, so the crystal may be unstable against one.", "The values with spin–orbit coupling rest on a further run, with no atom moved and the spins started along c. All the others leave it out.", "The hull is built from a list of measured and predicted phases of these elements, in the same method. Most of those were relaxed by a learned potential and then loosely by DFT, which in a few left the potential's cell as it was.", "The energies of the metals with a U, and of O₂, F₂ and Cl₂, each have a shift that is fitted to measured formation enthalpies.", "A label such as K1 counts that element's sites, in the structure's order.", "The formation energy is relative to bcc Rb, bcc K, uranium's fitted energy and solid Br₂.", "Our list of phases has no other structure of this formula, so none was compared.", "The moments on uranium are the spins alone, without the orbital moment, which opposes the spin and is usually as large or larger. The real moments on uranium, and their order, may be quite different, or they may vanish.", "Uranium has no stable isotope, so this crystal is radioactive.", "The formation energy isn't corrected for spin–orbit coupling.", "In our tests on UO₂, CeO₂ and CeF₃, the gap in r²SCAN+U was about 1 to 3 eV too narrow (against the measured gaps in Chen and Kaltsoyannis, J. Phys. Chem. C 126, 11426, 2022; Lukens et al., Chemical Science, 2023; and Itoh et al., Journal of Luminescence, 2009).", "With spin–orbit coupling a gap in r²SCAN+U is usually too narrow, so it needn't be nearer the real one than the gap without.", "r²SCAN+U can choose the wrong magnetic order, or give one to a crystal that really has none."], "caution": "Some of these results are doubtful; see the notes after them.", "values": {"formation_energy_eV_per_atom": -1.924, "energy_above_hull_meV_per_atom": 35, "band_gap_eV": 2.62, "gap_is_direct": true, "least_direct_gap_eV": 2.62, "density_g_per_cm3": 3.53, "volume_Å3_per_atom": 41.5, "magnetic_order": "ferromagnetic", "kind_of_order_is_decided_in_this_method": false, "net_moment_μB_per_formula_unit": 3.0, "band_gap_with_spin_orbit_eV": 2.39, "dimensions_of_bonding": 3, "is_polar": true, "nearest_neighbours_Å": {"U–Br": 2.94, "K–Br": 3.24, "Rb–Br": 3.36}, "neighbours": {"Rb": "6 Br (3 at 3.36 and 3 at 3.49 Å) [RbBr₆ octahedron, angles 82 to 102°]", "K1": "6 Br (3 at 3.24 and 3 at 3.37 Å) [KBr₆ octahedron, angles 75 to 105°]", "K2": "6 Br (3 at 3.31 and 3 at 3.39 Å) [KBr₆ octahedron, angles 71 to 107°]", "U": "6 Br at 2.94 Å [UBr₆ octahedron, angles 84 to 95°]", "Br1": "1 U at 2.94 Å, 2 K at 3.31 and 3.37 Å and 1 Rb at 3.49 Å", "Br2": "1 U at 2.94 Å, 2 K at 3.24 and 3.39 Å and 1 Rb at 3.36 Å"}, "lowest_mixture_of_other_formulas": [{"formula": "K2UBr5", "space_group": "Pnma", "share_of_atoms": 0.4, "formation_energy_eV_per_atom": -1.945, "structure_is_from": "the Materials Project"}, {"formula": "Rb2UBr5", "space_group": "Pnma", "share_of_atoms": 0.4, "formation_energy_eV_per_atom": -1.958, "structure_is_from": "the Materials Project"}, {"formula": "KBr", "space_group": "Fm-3m", "share_of_atoms": 0.2, "formation_energy_eV_per_atom": -1.988, "structure_is_from": "the Materials Project"}], "energy_above_that_mixture_meV_per_atom": 35}, "structure": {"cell": {"a": 8.198, "c": 21.389}, "sites": [["Rb", "3a", 0, 0, 0], ["K", "3a", 0, 0, 0.2036], ["K", "3a", 0, 0, 0.7158], ["U", "3a", 0, 0, 0.5115], ["Br", "9b", 0.0475, 0.3444, 0.1065], ["Br", "9b", 0.059, 0.6723, 0.2651]], "relaxed_in": "r²SCAN+U (U = 1 eV on uranium)", "before_relaxation": {"source": "a calculated one from the Alexandria database", "space_group": "R3", "cell": {"a": 8.253, "c": 21.686}, "sites": [["Rb", "3a", 0, 0, 0], ["K", "3a", 0, 0, 0.204], ["K", "3a", 0, 0, 0.7155], ["U", "3a", 0, 0, 0.5115], ["Br", "9b", 0.0507, 0.3485, 0.107], ["Br", "9b", 0.0589, 0.6687, 0.2634]]}}, "notes_on_the_results": {"notes": ["The magnetic order is undecided, since the lowest states are too close to rank with confidence. The spins lie 8.2 Å or more apart and hardly couple, so they would be paramagnetic at all but the lowest temperatures.", "Occupations of the f shells' natural orbitals, out of 1 for each spin, with U = 1 eV on uranium: U, majority 1.00 × 3, 0.04 × 3, 0.00 and minority 0.03 × 3, 0.01 × 3, 0.00. These 5f orbitals are found without spin–orbit coupling, which would mix them, so the real states are combinations of them.", "The electrons with a U may settle in several states, and this is the lowest that a search found in this cell.", "The band gap is direct, at Γ. Both edges of the gap belong to the majority spin. The valence bands are as high at the zone-boundary point k = (0.5, 0, 0.5), to within 0.01 eV. Here k is in the reciprocal axes of the conventional cell."]}, "run_times": {"relaxation_and_ground_state": ["The learned potential PET-OMat, first guess at the structure, which DFT may not use (10 atoms): 9 s on 4 vCPUs (AMD EPYC).", "r²SCAN+U single point, 12 runs: from 10 s (10 atoms, 16 k-points, spin-polarised, light settings) to 11 min (10 atoms, 3×3×3 k-mesh, spin-polarised) on 4 vCPUs (Intel Xeon), summing to 39 min.", "r²SCAN+U single point, 2 runs (20 atoms, 16 k-points, spin-polarised, light settings): 16 to 21 s each on 16 vCPUs (Intel Xeon).", "r²SCAN+U search for the lowest filling of the orbitals, 2 runs (10 atoms, 9 k-points, spin-polarised, light settings): 17 s to 5.8 min each on 4 vCPUs (Intel Xeon).", "r²SCAN+U relaxation, 3 runs (spin-polarised): from 35 s (10 atoms, 98 k-points, 2 steps) to 92 s (10 atoms, 3×3×3 k-mesh, 8 steps) on 16 vCPUs, summing to 3.4 min.", "r²SCAN+U single point with band energies, 2 runs (10 atoms, 98 k-points, spin-polarised): 28 s (bands at 18 k-points) and 52 s (bands at 45 k-points) on 16 vCPUs (Intel Xeon).", "r²SCAN+U single point with band energies (10 atoms, 16 k-points, bands at 16 k-points, spin-polarised): 54 s on 4 vCPUs (Intel Xeon).", "r²SCAN+U+SOC single point with band energies, 2 runs (10 atoms, 16 k-points): 58 s (bands at 16 k-points) and 3.7 min (with a search for the band edges over many further k-points) on 16 vCPUs (Intel Xeon).", "Together these used 5.8 vCPU-hours."]}}